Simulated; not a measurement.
{"formula": "Sr3CeTh2As6", "space_group": "C2/m", "property": "effective masses", "method": {"name": "r²SCAN+rVV10 without spin–orbit coupling or phonons, as the bare bands' conductivity masses, averaged over each edge's carriers at 300 K", "program": "The DFT code and BoltzTraP2 26.3.1"}, "notes": ["A carrier's mass is the harmonic mean over directions.", "The distance to the next band is the least at one k-point, among the states within 0.1 eV of the edge.", "A density-of-states mass gives the effective density of states at 300 K, and can lie under the conductivity mass where a band isn't parabolic.", "Values are capped at 50 mₑ. A heavier mass is only rough, and the interpolation's noise can make it far too light.", "In reality an actinide's 5f bands are much changed by spin–orbit coupling and by correlation, which are left out, so the figures for any edge that is made of them are only a rough guide.", "Coordinates of k are in the reciprocal axes of the conventional cell.", "The remaining notes are on the crystal's structure and ground state.", "r²SCAN leaves the 4f electron of trivalent Ce at the Fermi level, which can make an insulator a metal. A partly filled 4f shell has several states in r²SCAN, and a calculation can end in one that is up to 0.1 eV per atom above the lowest."], "caution": "Some of these results are doubtful; see the notes after them.", "structure": {"cell": {"a": 7.502, "b": 12.998, "c": 7.562, "beta": 109.31}, "sites": [["Sr", "2a", 0, 0, 0], ["Sr", "4g", 0, 0.3331, 0], ["Ce", "2d", 0, 0.5, 0.5], ["Th", "4h", 0, 0.1666, 0.5], ["As", "4i", 0.2455, 0, 0.7252], ["As", "8j", 0.24, 0.3351, 0.7255]], "relaxed_in": "r²SCAN+rVV10", "starting_structure": "a calculated one from the Alexandria database"}, "values": {"electron_mass_mₑ": "over 50", "electron_masses_by_direction_mₑ": {"along b": "over 50", "at 12° from the normal to the ab plane": "over 50", "at 12° from a": "over 50"}, "electron_density_of_states_mass_mₑ": 18, "effective_density_of_conduction_states_at_300_K_per_cm3": 1.9e+21, "conduction_bottom_at": "near k = (0.63, 0, −0.34)", "distance_to_the_next_conduction_band_eV": 0.1, "hole_mass_mₑ": 0.79, "hole_masses_by_direction_mₑ": {"along a": 0.7, "along b": 0.7, "normal to the ab plane": 1.1}, "hole_density_of_states_mass_mₑ": 1.3, "effective_density_of_valence_states_at_300_K_per_cm3": 3.7e+19, "valence_top_at": "Γ", "distance_to_the_next_valence_band_eV": 0.0}, "ground_state": {"method": "r²SCAN+rVV10", "program": "dft", "energy_above_hull_meV_per_atom": 1, "magnetic_order": "none"}, "notes_on_the_results": {"notes": ["Electrons, whose edge lies at a point near k = (0.63, 0, −0.34): 78 mₑ along b, 100 at 12° from the normal to the ab plane and 110 at 12° from a, with a harmonic mean of 95. Their density-of-states mass, with all bands and valleys, is 17.9 mₑ. At the edge's own wavevector, the next band lies 0.19 eV higher. Among the states within 0.1 eV of the edge, that vertical distance falls to about 0.10 eV.", "Two bands meet at the valence top, to within 5 meV.", "HSE06 puts the conduction bottom at zone-boundary point k = (0.5, 0.5, −0.5), so the electrons' masses may differ from these.", "The conduction band may be cerium's 4f, which r²SCAN misplaces.", "The remaining notes are on the crystal's structure and ground state.", "At its size, the gap in r²SCAN+rVV10 is typically 20 to 40% too narrow, by our tests, and can be under half the real one.", "Its Ce comes out tetravalent, with no moment, which is doubtful in a compound without N, O, F or Cl: in our tests Ce was trivalent in all 30 such compounds that had a gap and a measured structure, though most of their formulas ask for that. So the real crystal, if it exists, may have moments on Ce, and then a narrower gap or none, whatever the method's usual error."], "on_the_method": {"known_error": "We have no test on bands as narrow as its electrons', whose masses depend strongly on the functional, and whose real carriers often hop as small polarons."}}, "run_times": {"this_property": ["r²SCAN+rVV10 single point with band energies, 6 runs (12 atoms, 4×4×4 k-mesh): from 13 s (bands at 263 k-points) to 45 s (bands at 320 k-points) on 16 vCPUs, summing to 2.3 min.", "r²SCAN+rVV10 single point with band energies (12 atoms, 4×4×4 k-mesh, bands at 1 k-point): 23 s on 4 vCPUs (Intel Xeon).", "BoltzTraP2, band interpolation and Boltzmann transport (12 atoms, 15 bands, 676 irreducible k-points): 42 s on 4 vCPUs (Intel Xeon).", "Together these used 41 vCPU-minutes."]}}